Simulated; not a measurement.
{"formula": "Rh2IrPd", "space_group": "R-3m", "property": "Bader charges", "method": {"name": "r²SCAN, with Bader's analysis of the density", "program": "our DFT code", "known_error": "In our tests on over 100 crystals, our DFT code's and VASP's mean charges of an element differed by 0.01 e in the median, and by about 0.3 e at most, in perchlorates, where our DFT code's match a calculation with all the electrons."}, "notes": ["A Bader charge is not an oxidation state: in a salt it's usually smaller, and in an alloy it also counts how the atoms share the space.", "Our own script averages the atoms' charges, and gives any maximum of the density on a bond between two like atoms of a non-metal or metalloid to those atoms.", "Electrons between the atoms, as in an electride, count as an atom's unless the density has a maximum there.", "The values leave out spin–orbit coupling."], "values": {"mean_charges_e": {"Rh": 0.05, "Ir": -0.03, "Pd": -0.07}, "mean_basin_volumes_Å3": {"Rh": 13.8, "Ir": 14.5, "Pd": 14.4}}, "structure": {"cell": {"a": 2.714, "c": 26.573}, "sites": [["Rh", "6c", 0, 0, 0.252], ["Ir", "3a", 0, 0, 0], ["Pd", "3b", 0, 0, 0.5]], "relaxed_in": "r²SCAN", "starting_structure": "a calculated one from the Alexandria database"}, "ground_state": {"method": "r²SCAN", "program": "our DFT code", "energy_above_hull_meV_per_atom": 39, "magnetic_order": "none"}, "run_times": {"this_property": ["Our DFT code, r²SCAN single point with Bader charges (4 atoms, 3,456 k-points): 17 s on 4 vCPUs (AMD EPYC)."]}}